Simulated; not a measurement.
{"formula": "Y2Co2Ga3", "space_group": "C2/m", "property": "altermagnetism and spin splitting", "method": {"name": "r²SCAN", "program": "dft", "known_error": "Its classing of a given order agreed with a second analysis for all 137 antiferromagnets in our tests, so it is as sure as the calculated order and structure."}, "notes": ["The remaining notes are on the crystal's structure and ground state.", "r²SCAN puts the magnetic metals Cr, Fe and Co too low in energy beside many of their compounds, so one that has been made can seem unstable, most of all where that element is among its competing phases.", "r²SCAN can give a metal moments that are too large, or that the real one lacks, and can choose the wrong order."], "caution": "The crystal's structure or ground state is in some doubt; see the notes after the results.", "values": {"is_altermagnet": false, "largest_spin_moment_within_a_sphere_μB": 0.96}, "structure": {"cell": {"a": 10.046, "b": 3.954, "c": 6.904, "beta": 116.62}, "sites": [["Y", "4i", 0.3567, 0, 0.2281], ["Co", "4i", 0.3699, 0, 0.8037], ["Ga", "2a", 0, 0, 0], ["Ga", "4i", 0.1452, 0, 0.4453]], "relaxed_in": "r²SCAN", "starting_structure": "a calculated one from the Alexandria database"}, "ground_state": {"method": "r²SCAN", "program": "dft", "energy_above_hull_meV_per_atom": 97, "magnetic_order": "antiferromagnetic"}, "notes_on_the_results": {"notes": ["In the calculated order, spins are opposed in all of the Co–Co pairs at 2.80 Å and in all at 3.95 Å. The real crystal's pattern can be another.", "It isn't an altermagnet, since a translation takes one spin's atoms to the other's, which makes the two spins' bands the same at every k-point. None of the orders that were searched is one.", "The remaining notes are on the crystal's structure and ground state.", "In its magnetic order, a distortion strains the crystal by up to 0.2% and shifts atoms by up to 0.01 Å, which is averaged out in the structure that is given."]}}